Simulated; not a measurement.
{"formula": "Zr3SnN2", "space_group": "P6_3/mmc", "property": "optical response and colour of a metal", "method": {"name": "r²SCAN", "program": "dft", "known_error": "In our tests on 21 metals, its reflectance near 633 nm missed the measured one by 4 percentage points in the median, but by 19 to 28 in copper, TiN and AuAl₂, and in an earlier test by 38 in VN."}, "notes": ["The spectrum is that of independent particles, without local fields or spin–orbit coupling. The free electrons' damping isn't calculated, but taken as 0.1 eV. The transitions between bands are smeared by 0.1 eV, and their lifetimes, which would smooth peaks and dips, are left out.", "A reflectance is a flat surface's at normal incidence, and the colour is that of its mirror reflection in daylight. They and ε are means over polarisations. The film is free-standing and has that mean ε, and the sunlight is AM1.5G. The sphere is far smaller than the wavelength, and a value for a range is a mean over photon energy.", "The lowest plasmon is taken as the first energy at which ε₁ rises through zero with an ε₂ under 2, or under 5 if that zero is sharp. The strongest peak of energy loss can lie far higher. Over 8 eV ε₁ often grazes zero, so the plasmon can be many eV wide, and another zero could have counted. Its energy hasn't been tested against measurement."], "values": {"unscreened_plasma_energy_of_free_electrons_eV": 3.61, "least_unscreened_plasma_energy_over_polarisations_eV": 3.26, "polarisation_of_plasmon_and_onset": "across c", "lowest_plasmon_eV": 14.84, "interband_onset_eV": null, "reflectance_percent": {"450 nm": 56, "550 nm": 63, "633 nm": 64, "650 nm": 63}, "permittivity_at_633_nm": {"ε1": -6.6, "ε2": 28}, "interband_ε2": {"0.5 eV": 44, "0.75 eV": 47, "1 eV": 38, "1.25 eV": 35, "1.5 eV": 39, "2 eV": 27, "3 eV": 11, "5 eV": 6.1}, "plasmonic_quality_−ε1/ε2_at_633_nm": 0.23, "colour_CIELAB": {"L*": 83, "a*": -3, "b*": 5, "C*": 6}, "sunlight_absorbed_by_an_opaque_piece_percent": 39, "daylight_through_a_10_nm_film_percent": 18, "width_of_hyperbolic_range_eV": 0.0, "absorption_of_a_small_sphere_in_water_um2_per_um3": {"400 to 700 nm": 16, "700 to 1350 nm": 3.8}, "mean_interband_ε2_from_800_to_2500_nm": 40}, "structure": {"cell": {"a": 3.245, "c": 20.311}, "sites": [["Zr", "2a", 0, 0, 0], ["Zr", "4f", "1/3", "2/3", 0.1304], ["Sn", "2b", 0, 0, 0.25], ["N", "4f", "1/3", "2/3", 0.5636]], "relaxed_in": "r²SCAN", "starting_structure": "a calculated one from the Open Quantum Materials Database"}, "ground_state": {"method": "r²SCAN", "program": "dft", "energy_above_hull_meV_per_atom": 42, "magnetic_order": "none"}, "notes_on_the_results": {"notes": ["The free electrons' plasma energy is 3.61 eV (3.8 across c and 3.3 along c). The plasmon is given for light polarised across c, where the crystal conducts best. That polarisation's ε₁ first rises through zero at 0.60 eV, but with an ε₂ of 49 that is too damped to count as a plasmon. The lowest zero that is sharp, or has little loss, is the plasmon at 14.84 eV.", "Up to 8 eV, the mean ε₂ of the transitions between bands has a local peak of 9.0 at 5.4 eV. For light polarised across c, the ε₂ of the transitions between bands is already over 1 at 0.3 eV, the lowest energy that is looked at, so no onset is given. A clear window, in which it stays under 1 just above the plasmon, is looked for only where the plasmon lies under 5 eV.", "At 633 nm, depending on the polarisation, it reflects 64% across c and 62% along c, a contrast of 2 points.", "Between 0.5 and 5 eV, a small sphere of it in water absorbs with its most prominent peak at 4.68 eV, where its cross-section for each volume is 65 μm² per μm³ and ε is −1.4 + 5.4i for the polarisation that absorbs most. The sphere's plasmon needs ε₁ near −3.5 and a small ε₂.", "From 3.41 eV to 4.86 eV, ε₁ is negative for one polarisation and positive for another, and that is the widest of several such stretches. But to count as hyperbolic it has to be larger in size than ε₂ in both, and no such range is 0.05 eV wide. Within that stretch it comes nearest at 3.84 eV, where ε is −4.1 + 8.8i across c and 2.9 + 5.1i along c."]}, "run_times": {"this_property": ["r²SCAN single point with independent-particle optics (12 atoms, 507 k-points, 150 bands, k·p interpolation between the k-points): 85 s on 4 vCPUs (AMD EPYC)."]}}